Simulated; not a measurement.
{"formula": "PrB2O4Cl", "space_group": "P-1", "property": "lattice thermal conductivity", "of": {"temperature_K": 600}, "method": {"name": "the phonons' Boltzmann equation with three-phonon, four-phonon and isotope scattering, and wave-like tunnelling between branches, on forces from r²SCAN", "program": "Our DFT code, phono3py 4.13 and FourPhonon 1.3, with our own scripts for the force constants", "known_error": "In our test of r²SCAN near 300 K on 7 crystals with such strongly damped phonons, it was typically a factor of 1.4 from the measured value, and mostly too low."}, "notes": ["The conductivity is a mean over directions, for the perfect lattice as it is at 0 K, whether or not that survives to this temperature.", "The force constants were fitted to the forces in 142 randomly displaced supercells, with Born charges found by perturbation theory in our DFT code with r²SCAN.", "The strongest bonds set the cubic forces' share, which says little of a loosely held atom.", "The carriers' medians are weighted by the heat that each mode carries, and that of the free path needn't be the product of the other two. These medians follow whichever modes still carry the heat, so more scattering can raise them.", "The carriers' speed along a direction is only its part that way, and the figures that name no direction are of the mean.", "Branches are counted from the lowest at each wavevector.", "The phonons' mesh has 539 wavevectors, and a listed mode's share of the heat is that of all its equivalent wavevectors together. The modes nearest Γ also stand for the longer waves that the mesh misses, so their shares, and those of the lowest frequencies, depend on the mesh. The four-phonon rates are sampled at random, so the lifetime and share of a mode that is scattered mostly that way can be far off.", "Tunnelling between branches is in the conductivity, and is left out of the shares of the heat and of the medians.", "The 4f levels of Pr, which scatter phonons and hold heat in a real crystal, are left out.", "Wavevectors q are in the reciprocal axes of the conventional cell.", "Our tests of these vibrations against measurement had no crystal with a partly filled 4f shell in the core.", "The remaining notes are on the crystal's structure and ground state.", "Pr is calculated as trivalent, with its 4f electrons held in the core, so their moment and levels are left out. Its PAW file is pslibrary's, regenerated with an added f projector that was set by agreement with VASP.", "Pr's filled 4f level can really lie above the anions' bands, and narrow the gap greatly.", "The gap in r²SCAN is usually too narrow, unless a real 4f level lies inside it."], "caution": "Some of these results are doubtful; see the notes after them.", "values": {"conductivity_W_per_m_K": 2.6, "conductivity_by_axis_W_per_m_K": {"a": 5.1, "b": 1.8, "c": 1.1}, "principal_conductivities_W_per_m_K": [1.0, 1.5, 5.1], "isotopically_pure_conductivity_W_per_m_K": 2.6, "conductivity_in_100_nm_grains_W_per_m_K": 2.4, "conductivity_by_axis_within_one_100_nm_grain_W_per_m_K": {"a": 5.0, "b": 1.6, "c": 0.95}, "frequency_below_which_heat_is_carried_in_100_nm_grains_cm-1": {"50%": 435, "90%": 974}, "percent_of_heat_by_the_lowest_three_branches_in_100_nm_grains": 29, "lattice_thermal_diffusivity_mm2_per_s": 0.98, "isochoric_heat_capacity_MJ_per_m3_K": 2.61, "heat_carriers": {"median_free_path_nm": 2.1, "median_speed_km_per_s": 3.8, "median_lifetime_ps": 0.55, "percent_of_heat_capacity_that_carries_half_the_heat": 6.8}, "heat_carriers_along_the_best_direction": {"median_speed_km_per_s": 4.3, "median_lifetime_ps": 0.41, "percent_of_heat_capacity_that_carries_half_the_heat": 6.6}, "heat_carriers_along_the_worst_direction": {"median_speed_km_per_s": 2.3, "median_lifetime_ps": 2.6, "percent_of_heat_capacity_that_carries_half_the_heat": 0.34}, "frequency_below_which_heat_is_carried_cm-1": {"50%": 424, "90%": 948}, "percent_of_heat_by_frequency_cm-1": {"0 to 200": 42, "200 to 400": 6, "400 to 600": 16, "600 to 800": 17, "800 to 1000": 11, "1000 to 1200": 5, "over 1200": 3}, "percent_of_heat_by_branch": {"1": 12, "2": 11, "3": 10, "4": 3, "5": 2, "6": 1, "7 to 48": 62}, "modes_that_carry_the_most_heat": [{"branch": 3, "at": "q = (0, 0, 1/7)", "equivalent_wavevectors": 2, "frequency_cm-1": 31, "speed_km_per_s": 5.0, "lifetime_ps": 12, "percent_of_heat": 1.5}, {"branch": 3, "at": "q = (0, 1/7, 0)", "equivalent_wavevectors": 2, "frequency_cm-1": 51, "speed_km_per_s": 6.2, "lifetime_ps": 5.1, "percent_of_heat": 1.3}, {"branch": 2, "at": "q = (0, 0, 1/7)", "equivalent_wavevectors": 2, "frequency_cm-1": 13, "speed_km_per_s": 2.7, "lifetime_ps": 27, "percent_of_heat": 1.0}, {"branch": 3, "at": "q = (0, 1/7, 1/7)", "equivalent_wavevectors": 2, "frequency_cm-1": 49, "speed_km_per_s": 5.6, "lifetime_ps": 5.1, "percent_of_heat": 1.0}, {"branch": 1, "at": "q = (0, 0, 1/7)", "equivalent_wavevectors": 2, "frequency_cm-1": 12, "speed_km_per_s": 2.5, "lifetime_ps": 24, "percent_of_heat": 0.8}, {"branch": 2, "at": "q = (1/11, 1/7, 0)", "equivalent_wavevectors": 2, "frequency_cm-1": 36, "speed_km_per_s": 3.7, "lifetime_ps": 7.6, "percent_of_heat": 0.7}, {"branch": 3, "at": "q = (0, 1/7, −1/7)", "equivalent_wavevectors": 2, "frequency_cm-1": 58, "speed_km_per_s": 5.9, "lifetime_ps": 3.8, "percent_of_heat": 0.7}, {"branch": 3, "at": "q = (1/11, 0, 0)", "equivalent_wavevectors": 2, "frequency_cm-1": 51, "speed_km_per_s": 5.5, "lifetime_ps": 3.1, "percent_of_heat": 0.7}], "heat_capacity_weighted_anharmonic_linewidth_percent_of_frequency": 5.2, "cubic_forces_at_classical_thermal_displacements_percent_of_harmonic": 18, "four_phonon_percent_of_heat_carrying_phonons_scattering": 20, "tunnelling_percent_of_conductivity": 17}, "structure": {"cell": {"a": 4.218, "b": 6.573, "c": 8.125, "alpha": 82.1, "beta": 89.05, "gamma": 72.12}, "sites": [["Pr", "2i", 0.2118, 0.0321, 0.2215], ["B", "2i", 0.1692, 0.3489, 0.8533], ["B", "2i", 0.4339, 0.4376, 0.1934], ["O", "2i", 0.0956, 0.464, 0.176], ["O", "2i", 0.163, 0.1525, 0.9206], ["O", "2i", 0.3681, 0.7639, 0.7915], ["O", "2i", 0.4823, 0.3726, 0.8175], ["Cl", "2i", 0.1463, 0.2019, 0.5424]], "relaxed_in": "r²SCAN", "starting_structure": "a measured one from the Crystallography Open Database"}, "ground_state": {"method": "r²SCAN", "program": "our DFT code", "energy_above_hull_meV_per_atom": 0, "magnetic_order_without_4f_moments": "none"}, "notes_on_the_results": {"notes": ["The direction of the lowest principal value lies 14° from c.", "The conductivity would be 26% higher without four-phonon scattering, and 2% lower in the relaxation-time approximation.", "Our own correction for the longest sound waves, which phono3py's mesh samples poorly, gives 5% of the conductivity.", "The grains' walls are taken to scatter every phonon. The conductivity in grains includes 0.44 W/(m K) of tunnelling, which was calculated again with the walls' scattering added to the modes' widths. The values by axis within one grain include tunnelling.", "Tunnelling isn't calculated again for the mean values without four-phonon scattering and with one isotope of each element, but is held at 0.44 W/(m K).", "By the fitted force constants, the lowest optical mode at Γ is 69 cm⁻¹, with 76% of its kinetic energy on Pr and 17% on O; and the lowest mode of the waves that double the cell, at q = (0, 0, 1/2), is 33 cm⁻¹, with 63% of its kinetic energy on Pr and 28% on O. Under 40 cm⁻¹ the fit can be off by tens of cm⁻¹, and can hide a weak instability. A mode can be low because its atoms are heavy, so these shares needn't show which atom is held most loosely.", "At 600 K its phonons are strongly damped. Heat then also shifts their frequencies, which is left out, and can change the value by a third or more.", "A separate calculation of its harmonic spectrum, by frozen waves, found no imaginary mode at its own wavevectors."]}, "run_times": {"this_property": ["Drawing of randomly displaced supercells: 3 s on 4 vCPUs (AMD EPYC).", "Our DFT code, r²SCAN single point, 66 runs: from 11 s (48 atoms, 4 k-points) to 30 s (48 atoms, 2×2×2 k-mesh) on 4 vCPUs (AMD EPYC), summing to 23 min.", "Our DFT code, r²SCAN single point, 80 runs: from 7 s (80 atoms, 3 k-points) to 20 s (80 atoms, 2×2×2 k-mesh) on 16 vCPUs (AMD EPYC), summing to 15 min.", "Our DFT code, r²SCAN DFPT permittivity and Born charges with their ground state (16 atoms, 48 k-points): 59 s on 16 vCPUs (AMD EPYC).", "phono3py and FourPhonon, phonon Boltzmann transport with three-phonon scattering and randomly sampled four-phonon processes, after a fit of force constants to given forces (16 atoms, 539 three-phonon q-points): 10 min on 16 vCPUs (Intel Xeon).", "Together these used 8.6 vCPU-hours."]}}